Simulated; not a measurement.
{"formula": "TiGa3", "space_group": "Pm-3m", "property": "relaxed structure and formation energy", "method": {"name": "r²SCAN", "program": "dft", "known_error": "On alloys and other crystals with few anions or none in our tests, it missed measured formation enthalpies by 0.05 eV per atom and volumes by 1.5% on average. Its competing phases and elements may have used any of our builds. Put on one zero, their energies agreed within 0.13 meV per atom in nine of ten, but about one magnetic run in fifty ended in another state."}, "notes": ["A learned potential took the relaxation's first steps, and DFT finished it. No distortion of lower symmetry was looked for, except any that an order of spins or orbitals brings, so the crystal may be unstable against one.", "The hull is built from a list of measured and predicted phases of these elements, in the same method. Most of those were relaxed by a learned potential and then loosely by DFT, which in a few left the potential's cell as it was.", "In our tests the cohesive energies of 22 transition metals missed by 0.4 eV per atom on average, and a compound carries its elements' errors in proportion.", "The states at the Fermi level are averaged over about 0.1 eV.", "The formation energy is relative to ω-Ti (lower in r²SCAN than its usual form) and α-Ga."], "structure": {"cell": {"a": 3.951}, "sites": [["Ti", "1a", 0, 0, 0], ["Ga", "3c", 0, 0.5, 0.5]], "relaxed_in": "r²SCAN", "before_relaxation": {"source": "a calculated one from the Alexandria database", "space_group": "Pm-3m", "cell": {"a": 3.991}, "sites": [["Ti", "1a", 0, 0, 0], ["Ga", "3c", 0, 0.5, 0.5]]}}, "values": {"formation_energy_eV_per_atom": -0.325, "energy_above_hull_meV_per_atom": 72, "cohesive_energy_eV_per_atom": 3.63, "band_gap_eV": 0.0, "states_at_fermi_level_per_eV_per_atom": 0.56, "unenhanced_sommerfeld_coefficient_mJ_per_K2_per_mol_of_atoms": 1.33, "density_g_per_cm3": 6.92, "volume_Å3_per_atom": 15.42, "magnetic_order": "none", "dimensions_of_bonding": 3, "is_polar": false, "nearest_neighbours_Å": {"Ti–Ga": 2.79}, "neighbours": {"Ti": "12 Ga at 2.79 Å [cuboctahedron]", "Ga": "4 Ti at 2.79 Å and 8 Ga at 2.79 Å [cuboctahedron]"}, "shortest_distances_of_other_pairs_Å": {"Ti–Ti": 3.95}, "lowest_mixture_of_other_formulas": [{"formula": "TiGa2", "space_group": "I4_1/amd", "share_of_atoms": 0.75, "formation_energy_eV_per_atom": -0.483, "structure_is_from": "the Materials Project"}, {"formula": "Ga", "share_of_atoms": 0.25}], "energy_above_that_mixture_meV_per_atom": 37}, "measured": ["Measured on TiGa3 (tetragonal, I4/mmm): Sommerfeld coefficient 0.9 mJ/(K²·mol of atoms).", "Measured on TiGa3 (tetragonal, I4/mmm): band gap 0 eV (a metal, no gap).", "Measured on TiGa3 (I4/mmm): volume 15.67 Å³/atom (diffraction).", "Measured on TiGa3 (I4/mmm): volume 15.75 Å³/atom (diffraction)."], "notes_on_the_results": {"notes": ["The crystal lies 72 meV per atom above another structure of this formula, a measured one (COD 1533859) in space group I4/mmm. That structure has a formation energy of −0.397 eV per atom and 15.5 Å³ per atom, and is listed with 4 atoms in its primitive cell. On its own mesh of k-points, that structure's gap is zero in r²SCAN.", "The relaxed crystal is itself among the listed phases, one built by analogy with a form of TiAl₃.", "No lower state came from starting with parallel or opposed spins. The first, coarse run had moments, which died in the relaxation."]}, "run_times": {"relaxation_and_ground_state": ["The learned potential PET-MAD, first guess at the structure, which DFT may not use (4 atoms): 11 s on 4 vCPUs (AMD EPYC).", "r²SCAN single point, 9 runs: from 5 s (4 atoms, 686 k-points, light settings) to 13 s (8 atoms, 432 k-points, spin-polarised, light settings) on 4 vCPUs (Intel Xeon), summing to 71 s.", "r²SCAN relaxation, 3 runs (4 atoms, 4 steps): from 11 s (686 k-points, spin-polarised) to 25 s (3,456 k-points) on 4 vCPUs (Intel Xeon), summing to 52 s.", "r²SCAN single point with band energies (4 atoms, 686 k-points, bands at 140 k-points): 8 s on 4 vCPUs (Intel Xeon).", "Together these used 9.5 vCPU-minutes."]}}